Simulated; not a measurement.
{"formula": "Na2NbI6", "space_group": "R-3", "property": "Bader charges", "method": {"name": "r²SCAN+rVV10, with Bader's analysis of the density", "program": "our DFT code", "known_error": "In our tests on over 100 crystals, our DFT code's and VASP's mean charges of an element differed by 0.01 e in the median, and by about 0.3 e at most, in perchlorates, where our DFT code's match a calculation with all the electrons."}, "notes": ["A Bader charge is not an oxidation state: in a salt it's usually smaller, and in an alloy it also counts how the atoms share the space.", "Our own script averages the atoms' charges, and gives any maximum of the density on a bond between two like atoms of a non-metal or metalloid to those atoms.", "The values leave out spin–orbit coupling.", "The remaining notes are on the crystal's structure and ground state.", "Without a U, the gap in r²SCAN+rVV10 of a compound with moments on an open d shell can be several times too narrow.", "r²SCAN+rVV10 can choose the wrong magnetic order, or give one to a crystal that really has none."], "caution": "The crystal's structure or ground state is in some doubt; see the notes after the results.", "values": {"mean_charges_e": {"Na": 0.86, "Nb": 1.68, "I": -0.57}, "mean_basin_volumes_Å3": {"Na": 9.9, "Nb": 15.3, "I": 48.7}}, "structure": {"cell": {"a": 7.563, "c": 19.899}, "sites": [["Na", "6c", 0, 0, 0.3251], ["Nb", "3a", 0, 0, 0], ["I", "18f", 0.0167, 0.3085, 0.0842]], "relaxed_in": "r²SCAN+rVV10", "starting_structure": "a calculated one, made by putting other elements into a structure from the Materials Project or the Crystallography Open Database and relaxing it with the learned potential PET-OMat"}, "ground_state": {"method": "r²SCAN+rVV10", "program": "our DFT code", "energy_above_hull_meV_per_atom": 35, "magnetic_order": "ferromagnetic", "kind_of_order_is_decided_in_this_method": false}, "notes_on_the_results": {"notes": ["The remaining notes are on the crystal's structure and ground state.", "The magnetic order is undecided, since the lowest states are too close to rank with confidence.", "A distortion to a lower symmetry strains the crystal by up to 0.5% and shifts atoms by up to 0.02 Å, which is averaged out in the structure that is given."]}, "run_times": {"this_property": ["Our DFT code, r²SCAN+rVV10 single point with Bader charges (9 atoms, 5×5×5 k-mesh, spin-polarised): 41 s on 16 vCPUs (AMD EPYC)."]}}